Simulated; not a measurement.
{"title": "The residual resistivity of Co (hcp) with B between the sites, 3.1 for each 100 of all its sites", "composition, at.%": {"Co": 97.0, "B": 3.0}, "the perfect crystal": "Co (hcp), P6_3/mmc (194)", "series": ["The residual resistivity of Co (hcp) with B between the sites", "The residual resistivity of Co (hcp) with defects, about 3 for each 100 of all the crystal's sites", "The residual resistivity of conductors with B between the sites, about 3 for each 100 of all the crystal's sites"], "method": "The Kubo–Greenwood formula, summed by our own script on the levels and velocities of plane-wave PAW DFT in VASP 6.6.1, in PBEsol, r²SCAN and LDA, all on structures that PBEsol relaxed at 520 eV on 2×2×2 k-points. Each method has one self-consistent run on each cell, on 8 other inequivalent k-points, at 400 eV, with a Gaussian smearing of 0.1 eV and the PBE PAW datasets B and Co. The moments are collinear and began parallel, but were free to turn over, and no other magnetic order was tried. Each spin's resistivity is fitted alone, and the two are combined in parallel, as if no spin flipped. PBEsol comes first, since r²SCAN tends to overestimate metals' moments. A periodic cell conducts perfectly by itself, so each one's conductivity, as a mean over directions, was summed with an added scattering rate η of 0.1 to 0.5 eV (a Lorentzian's half width), and fitted to 1/(ρ + aη) + cη. The result is the cells' mean ρ, and the extrapolation is our own. The atoms are at rest, so it leaves out phonons, as well as grain boundaries, surfaces, spin–orbit coupling and localisation beyond the cell.", "structures found by": "Three supercells of different shapes each had 192 Co sites. In each, 6 B atoms were put at random, but at least 2.45 Å apart, on images of one place. That place is the lowest that the learned potential PET-MAD found for a lone one, by relaxing it from 4 holes and points between neighbours. Each cell was shaken and relaxed on PET-MAD, and PBEsol then relaxed its atoms and its cell. The disorder is frozen in, and wasn't annealed. We didn't calculate whether the crystal would hold so much, or would hold it in this form, so a real film may instead have other defects, clusters or a second phase.", "our tests": "We compared about 680 of our results with about 3 defects for each 100 sites, in PBEsol, with the dilute limit by another method and program, which they needn't match exactly. In hosts with ample carriers, about 530 defects with no spin gave a median of 0.99 times that limit, with four fifths between 0.78 and 1.22 times, and all between 0.3 and 2.5. Another 70 weak scatterers, whose limit is under 5 µΩ·cm, gave 0.8 to 2.3 times, and 34 that were run with spin 0.2 to 1.9. In semimetals and other hosts with few carriers, 46 gave 0.1 to 3.3 times. That leaves out the cases that we call unresolved and ten whose guests lay in another place, and no larger amount was compared. The functionals share these errors, so their spread is no bound on them.", "lab check": "This method narrowly passed its lab check on crystals. r²SCAN (or PBEsol, for three with moments) was off by a factor of 1.32 on average, where our limit for passing is 1.35, against the measured residual resistivities of 21 crystals with 2 to 26% of vacancies or solutes. It gave 0.6 to 1.3 times the measured value, but 3.5 times for one nitride whose perfect crystal is unstable. It put in the right order all ten pairs that differ only in amount, and whose measured values differ by over 20%. None had interstitials or exchanged atoms, and none was of NiAl, TiN, Ru, Mo, Rh or Ir.", "doubts": ["Its moments began parallel, and its electrons' spins never flip. Unaligned moments or spin–orbit coupling could raise the value. r²SCAN tends to overestimate metals' moments.", "Some of these results are doubtful; see the notes after them."], "results": {"PBEsol": {"the residual resistivity, in µΩ·cm": 9.7, "the same from each cell alone, µΩ·cm": [8.3, 11.4, 9.5], "the same from η of 0.2 to 0.6 eV, µΩ·cm": 11.9, "the same for each spin alone, along the starting moments and against them, as a mean over the cells with spin, µΩ·cm": [13, 42], "the same for the perfect crystal, which should give zero, µΩ·cm": 0.3, "the perfect crystal's for each spin alone, µΩ·cm": [0.3, 3.0], "states at the Fermi level, per eV and atom": 0.84, "the perfect crystal's states there": 0.84, "mean and largest size of an atom's moment, μB": [1.49, 1.64], "each cell's net moment and the sum of its atoms' moments' sizes, μB": [[293.7, 294.9], [292.4, 293.6], [292.8, 294.0]]}, "r²SCAN": {"the residual resistivity, in µΩ·cm": 14.7, "the same from each cell alone, µΩ·cm": [13.6, 14.1, 16.3], "the same from η of 0.2 to 0.6 eV, µΩ·cm": 16.3, "the same for each spin alone, along the starting moments and against them, as a mean over the cells with spin, µΩ·cm": [20, 59], "the same for the perfect crystal, which should give zero, µΩ·cm": 0.0, "the perfect crystal's for each spin alone, µΩ·cm": [0.0, 4.3], "states at the Fermi level, per eV and atom": 0.75, "the perfect crystal's states there": 0.76, "mean and largest size of an atom's moment, μB": [1.7, 1.85], "each cell's net moment and the sum of its atoms' moments' sizes, μB": [[333.8, 335.6], [335.9, 337.6], [333.5, 335.2]]}, "LDA": {"the residual resistivity, in µΩ·cm": 8.8, "the same from each cell alone, µΩ·cm": [8.4, 9.3, 8.6], "the same from η of 0.2 to 0.6 eV, µΩ·cm": 11.6, "the same for each spin alone, along the starting moments and against them, as a mean over the cells with spin, µΩ·cm": [11, 40], "the same for the perfect crystal, which should give zero, µΩ·cm": 0.6, "the perfect crystal's for each spin alone, µΩ·cm": [0.8, 2.5], "states at the Fermi level, per eV and atom": 0.87, "the perfect crystal's states there": 0.88, "mean and largest size of an atom's moment, μB": [1.43, 1.58], "each cell's net moment and the sum of its atoms' moments' sizes, μB": [[281.9, 282.9], [281.1, 282.1], [281.8, 282.8]]}}, "the methods' range, as % of their mean": 53, "the resistivity over the number of defects for each 100 of all the sites, µΩ·cm": {"PBEsol": 3.1, "r²SCAN": 4.7, "LDA": 2.8}, "each element's rough share of the states at the Fermi level within the atoms' spheres, in PBEsol, %": {"Co": 100, "B": 0}, "the relaxed cells, in PBEsol": {"density, g/cm³": 9.31, "the perfect crystal's density, g/cm³": 9.47, "swelling over the perfect crystal with as many sites, % by volume (unsure by 0.5 points or more)": 2.3, "a guest's mean number of host atoms within 1.25 times its distance from the second nearest": {"Co": 6.0}, "the largest principal strain of any cell against the perfect crystal, at equal volumes, % (unsure by up to 2 points)": 0.3, "rms move of the atoms from their sites, Å": 0.07, "shortest and typical distance from an atom of the first element to the nearest of the second, Å": {"B–B": [3.26, 4.65], "B–Co": [1.86, 1.87], "Co–Co": [2.27, 2.4]}}, "the first cell": {"vectors, Å": [[11.114, 2.135, 3.997], [4.941, -0.002, -11.995], [-2.476, 12.846, 0.0]], "atoms, Å": [["B", 1.28, 2.16, -4.01], ["B", 6.16, 10.71, -6.0], ["B", 4.9, 4.32, -0.03], ["B", 13.59, 2.1, -7.96], ["B", 4.92, 8.55, 0.0], ["B", 12.35, 8.56, -7.99], ["Co", 4.96, 1.43, -10.98], ["Co", 6.18, 0.7, -8.99], ["Co", 1.23, 3.68, -2.9], ["Co", 2.46, 2.85, -0.97], ["Co", 6.16, 3.57, -10.98], ["Co", 7.38, 2.84, -8.97], ["Co", 4.95, 5.71, -10.99], ["Co", 6.17, 5.0, -8.99], ["Co", 3.71, 7.85, -11.0], ["Co", 4.93, 7.14, -8.99], ["Co", 3.74, 3.58, -7.03], ["Co", 4.96, 2.85, -5.02], ["Co", 3.7, 3.56, -3.04], ["Co", 4.93, 2.76, -1.09], ["Co", 3.62, 3.52, 1.09], ["Co", 9.86, 2.84, -8.98], ["Co", 2.46, 5.7, -6.99], ["Co", 3.71, 5.01, -5.03], ["Co", 2.44, 5.74, -3.06], ["Co", 3.58, 5.03, -1.14], ["Co", 2.46, 5.71, 1.01], ["Co", 8.63, 5.0, -8.96], ["Co", 1.23, 7.86, -3.01], ["Co", 2.45, 7.14, -1.01], ["Co", 6.15, 7.84, -11.0], ["Co", 7.37, 7.12, -8.96], ["Co", -0.01, 10.0, -3.0], ["Co", 1.21, 9.28, -1.01], ["Co", 4.93, 9.99, -11.01], ["Co", 6.16, 9.26, -9.02], ["Co", 3.72, 12.13, -10.99], ["Co", 4.93, 11.42, -9.02], ["Co", 6.17, 3.57, -7.0], ["Co", 7.42, 2.84, -5.0], ["Co", 6.19, 3.55, -3.04], ["Co", 7.43, 2.83, -1.02], ["Co", 6.24, 3.52, 1.03], ["Co", 12.26, 2.89, -9.04], ["Co", 4.94, 5.72, -7.0], ["Co", 6.18, 4.98, -5.02], ["Co", 4.94, 5.68, -3.06], ["Co", 6.27, 5.01, -1.12], ["Co", 4.94, 5.8, 1.13], ["Co", 11.11, 4.98, -8.97], ["Co", 3.69, 7.84, -7.01], ["Co", 4.93, 7.12, -5.01], ["Co", 3.7, 7.84, -3.03], ["Co", 4.93, 7.03, -1.1], ["Co", 3.6, 7.81, 1.1], ["Co", 9.86, 7.15, -8.93], ["Co", 2.45, 9.98, -6.98], ["Co", 3.69, 9.27, -5.01], ["Co", 2.45, 9.99, -3.04], ["Co", 3.61, 9.32, -1.1], ["Co", 2.44, 10.0, 0.99], ["Co", 8.62, 9.27, -9.01], ["Co", 1.23, 12.13, -6.99], ["Co", 2.45, 11.42, -5.0], ["Co", 1.24, 12.11, -3.0], ["Co", 2.45, 11.42, -1.0], ["Co", 1.23, 12.13, 1.0], ["Co", 7.41, 11.42, -9.02], ["Co", 2.57, 1.37, -2.9], ["Co", 3.73, 0.68, -0.97], ["Co", 7.39, 1.41, -10.99], ["Co", 6.16, 13.58, -9.03], ["Co", 8.64, 3.56, -6.99], ["Co", 9.88, 2.84, -4.99], ["Co", 8.65, 3.56, -3.01], ["Co", 9.87, 2.84, -1.02], ["Co", 8.65, 3.55, 0.98], ["Co", 9.97, 2.88, 2.96], ["Co", 7.41, 5.7, -6.99], ["Co", 8.65, 4.97, -5.0], ["Co", 7.44, 5.7, -3.05], ["Co", 8.66, 4.99, -1.01], ["Co", 7.43, 5.67, 0.97], ["Co", 8.66, 4.98, 3.0], ["Co", 6.16, 7.84, -7.0], ["Co", 7.41, 7.11, -5.0], ["Co", 6.19, 7.81, -3.0], ["Co", 7.44, 7.12, -1.01], ["Co", 6.28, 7.8, 1.06], ["Co", 7.44, 7.01, 2.95], ["Co", 4.84, 9.94, -7.09], ["Co", 6.17, 9.17, -4.92], ["Co", 4.93, 9.99, -3.0], ["Co", 6.26, 9.31, -1.09], ["Co", 4.9, 10.11, 1.04], ["Co", 11.03, 9.34, -9.06], ["Co", 3.69, 12.14, -6.99], ["Co", 4.84, 11.47, -4.9], ["Co", 3.68, 12.14, -2.97], ["Co", 4.93, 11.43, -1.01], ["Co", 3.68, 12.16, 1.0], ["Co", 9.85, 11.43, -8.98], ["Co", 4.94, 1.43, -7.0], ["Co", 6.17, 0.72, -5.0], ["Co", 4.96, 1.4, -3.03], ["Co", 3.71, 13.55, -1.0], ["Co", 4.94, 1.42, 1.0], ["Co", 8.61, 13.56, -8.99], ["Co", 11.1, 3.57, -6.98], ["Co", 12.35, 2.86, -4.98], ["Co", 11.11, 3.56, -3.02], ["Co", 12.36, 2.75, -1.09], ["Co", 11.05, 3.51, 1.03], ["Co", 1.25, 0.7, -0.98], ["Co", 9.87, 5.69, -6.98], ["Co", 11.12, 4.99, -5.0], ["Co", 9.87, 5.71, -3.03], ["Co", 11.04, 5.04, -1.09], ["Co", 9.87, 5.71, 1.0], ["Co", 0.0, 2.86, -0.98], ["Co", 8.63, 7.83, -6.98], ["Co", 9.86, 7.12, -4.96], ["Co", 8.64, 7.85, -3.0], ["Co", 9.88, 7.14, -1.01], ["Co", 8.68, 7.84, 0.98], ["Co", 9.89, 7.12, 3.0], ["Co", 7.48, 9.93, -7.08], ["Co", 8.66, 9.26, -4.99], ["Co", 7.44, 9.99, -3.01], ["Co", 8.67, 9.28, -1.01], ["Co", 7.43, 10.01, 0.98], ["Co", 8.73, 9.32, 2.9], ["Co", 6.16, 12.23, -7.09], ["Co", 7.49, 11.46, -4.91], ["Co", 6.18, 12.14, -2.98], ["Co", 7.42, 11.42, -1.0], ["Co", 6.18, 12.11, 0.96], ["Co", 7.41, 11.42, 2.99], ["Co", 7.39, 1.44, -7.0], ["Co", 6.16, 13.57, -4.99], ["Co", 7.42, 1.42, -3.01], ["Co", 6.17, 13.55, -1.01], ["Co", 7.41, 1.41, 0.98], ["Co", 6.17, 13.46, 2.9], ["Co", 13.59, 3.66, -6.9], ["Co", 3.72, 0.72, -8.97], ["Co", 13.6, 3.56, -3.02], ["Co", 3.72, 0.7, -5.01], ["Co", 12.34, 5.7, -6.98], ["Co", 13.59, 5.01, -4.97], ["Co", 12.35, 5.72, -3.02], ["Co", 2.57, 2.91, -5.12], ["Co", 11.03, 7.81, -6.89], ["Co", 12.35, 7.12, -4.97], ["Co", 11.11, 7.85, -2.99], ["Co", 1.23, 5.01, -5.01], ["Co", 11.11, 7.87, 0.99], ["Co", 1.21, 5.03, -0.97], ["Co", 9.87, 10.0, -6.98], ["Co", 11.1, 9.29, -4.97], ["Co", 9.88, 9.99, -3.0], ["Co", 11.12, 9.27, -1.01], ["Co", 9.9, 10.01, 0.97], ["Co", 0.01, 7.15, -1.0], ["Co", 8.63, 12.13, -6.99], ["Co", 9.89, 11.42, -4.99], ["Co", 8.66, 12.14, -2.97], ["Co", 9.88, 11.42, -1.0], ["Co", 8.64, 12.13, 1.0], ["Co", -1.24, 9.29, -1.0], ["Co", 9.86, 1.44, -6.99], ["Co", 8.62, 13.55, -4.96], ["Co", 7.4, 14.27, -2.99], ["Co", 8.64, 13.55, -0.99], ["Co", 7.41, 14.25, 0.98], ["Co", 8.65, 13.54, 3.0], ["Co", 14.83, 5.71, -6.99], ["Co", 4.94, 2.85, -9.0], ["Co", 13.68, 7.8, -6.9], ["Co", 3.73, 4.99, -8.97], ["Co", 12.35, 10.1, -6.9], ["Co", 2.47, 7.14, -8.97], ["Co", 12.34, 9.98, -3.0], ["Co", 2.47, 7.14, -5.01], ["Co", 11.1, 12.13, -6.99], ["Co", 12.35, 11.44, -4.97], ["Co", 11.11, 12.12, -2.99], ["Co", 1.23, 9.27, -5.0], ["Co", 9.76, 14.22, -6.89], ["Co", 11.11, 13.55, -4.97], ["Co", 9.88, 14.25, -3.01], ["Co", 0.0, 11.4, -5.0], ["Co", 9.88, 14.25, 1.0], ["Co", -0.01, 11.42, -1.0], ["Co", 13.59, 12.13, -7.0], ["Co", 3.68, 9.26, -9.02], ["Co", 12.45, 14.21, -6.88], ["Co", 2.5, 11.4, -8.95]]}, "notes_on_the_results": {"doubts": ["In PBEsol and LDA a higher range of η moves the value by over 20%.", "The methods differ by over 30%."]}, "run_times": ["relaxations with the learned potential PET-MAD, and not DFT, 5 runs (57 to 198 atoms): 35 to 90 s each on 4 vCPUs (AMD EPYC, Intel Xeon).", "PBEsol test for moments, in VASP, 4 runs (192 to 198 atoms): 2,437 to 3,540 s each on 32 vCPUs (AMD EPYC, Intel Xeon).", "PBEsol relaxation, in VASP, 10 runs (192 to 198 atoms): 1,416 to 23,428 s each on 32 vCPUs (AMD EPYC, Intel Xeon).", "r²SCAN single point with optical matrix elements, in VASP, 6 runs (192 to 198 atoms): 5,878 to 11,391 s each on 32 vCPUs (AMD EPYC, Intel Xeon).", "PBEsol single point with optical matrix elements, in VASP, 6 runs (192 to 198 atoms): 4,151 to 9,089 s each on 32 vCPUs (AMD EPYC, Intel Xeon).", "LDA single point with optical matrix elements, in VASP, 6 runs (192 to 198 atoms): 5,958 to 13,913 s each on 32 vCPUs (AMD EPYC, Intel Xeon)."]}